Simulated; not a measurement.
{"formula": "MgMoN2", "space_group": "P6_3/mmc", "property": "barrier to an ion's migration", "of": {"ion": "Mg", "charge": 2, "mechanism": "vacancy", "path": "the easiest"}, "method": {"name": "HSE06 in a supercell, on paths from nudged elastic bands in the learned potential PET-MAD", "program": "The DFT code, with UPET 0.3.1 and ASE 3.30 for the paths", "known_error": "In our tests on 21 barriers of charged defects in insulators, nearly all of them vacancies, HSE06 missed the measured one by 0.16 eV on average and was too low in 17, where r²SCAN missed by 0.13 eV."}, "notes": ["The barrier is the least energy, above the lowest form of one isolated vacancy, at which the hops that were found join into an endless path. The energy to make the vacancy, its binding to other defects, and zero-point motion are left out.", "The supercell has 72 atoms and repeats every 8.7 Å, with the crystal's lattice held. The vacancy is made by removing Mg²⁺, against a uniform background charge, so no polaron goes with it. The lattice is r²SCAN's, and HSE06's own could give another barrier. The potential has no notion of charge, so its own energies may be those of another charge.", "The potential's own values and the size corrections come from structures that the learned potential PET-MAD relaxed and DFT didn't. The potential was trained on r²SCAN, and has no notion of charge.", "Each energy has its own size correction, for the strain between the defect and its periodic copies, which the potential finds in a cell of 216 atoms. By a sum over point charges, the charge's interaction with its copies makes the barrier too high by about 1.1 eV divided by the static permittivity, which wasn't calculated.", "HSE06 samples the supercell's whole zone with a mesh of 8 k-points.", "Fixed settings of the search for hops, unless a run says otherwise: BFGS relaxes the defect's forms to 0.015 eV/Å or for 150 steps, whichever comes first. A band starts with 5 to 9 images between its ends, and has springs of 1 eV/Å² and the improved tangent. FIRE moves it to 0.3 eV/Å or for 25 steps, and then, with its top image climbing and looser limits for the others, to 0.04 eV/Å or for 80 steps. A band that passes a resting place is split there. A top image that hasn't settled is then moved on its own, by BFGS. A hop is given up if its ends relax to other places, if over 0.12 eV/Å is left on its top image, or if an atom jumps over 2.2 Å between images. In a larger cell BFGS relaxes each form and saddle to 0.01 eV/Å or for 110 steps, with a saddle kept from moving along its band. Any band still running 120 minutes into the search is stopped, and so is any relaxation at 180 minutes.", "Fixed settings of DFT's correction of a hop: it takes up to 10 quasi-Newton steps, which start from the potential's force constants and move no atom over 0.2 Å. They end once the next is predicted to change the energy by under 0.02 eV, or 0.06 after the last that is allowed, and that change is added. A saddle whose first forces reach 0.15 eV/Å (rms) is also tested by a step off it, if any step is left. HSE06 takes its own such steps after the semilocal functional's, from that one's geometry and force constants wherever it has settled the cell."], "caution": "Some of these results are doubtful; see the notes after them.", "structure": {"cell": {"a": 2.909, "c": 10.527}, "sites": [["Mg", "2a", 0, 0, 0], ["Mo", "2c", "1/3", "2/3", 0.25], ["N", "4f", "1/3", "2/3", 0.6275]], "relaxed_in": "r²SCAN", "starting_structure": "a measured one from the Crystallography Open Database"}, "values": {"barrier_eV": 2.07, "path_crosses_the_crystal": "in the ab plane", "hops_calculated_in_DFT": [{"between": "two Mg sites", "length_Å": 2.91, "direction": "along a", "saddle_above_the_lowest_form_eV": 2.07}], "neighbours_of_the_moving_ion": {"at_the_limiting_saddle": "2 N at 1.84 Å, 4 more N at 2.55 Å and 2 Mg at 2.62 Å", "nearest_other_atom_there": "Mo at 2.78 Å", "nearest_N_there_had_they_not_moved": "1.58 Å", "nearest_N_when_it_is_on_its_lattice_site": "6 at 2.15 Å"}, "size_correction_in_the_barrier_eV": 0.01, "by_the_learned_potential_alone": {"barrier_eV": 2.04, "energies_along_the_limiting_hop_without_size_correction_eV": [0.0, 0.52, 1.52, 2.02, 1.58, 0.56, 0.0], "limiting_hop_bows_by_Å": 0.0}}, "ground_state": {"method": "r²SCAN", "program": "dft", "energy_above_hull_meV_per_atom": 0, "magnetic_order": "none"}, "notes_on_the_results": {"notes": ["For comparison, r²SCAN by the DFT code puts the limiting saddle 2.17 eV above the same form of the vacancy, with the same correction for the cell's size, where HSE06 has 2.07.", "On the vacancy as r²SCAN had relaxed it, HSE06 found forces of 0.34 eV/Å (rms), and took 1 step, which moved atoms by up to 0.02 Å. On the saddle as r²SCAN had relaxed it, HSE06 found forces of 0.34 eV/Å (rms), and took 1 step, which moved atoms by up to 0.02 Å.", "In the supercell the potential has 2.02 eV for the saddle that limits its own easiest path, and on the same structures, with no atom moved, a second potential, PET-OMat, has 2.11 eV.", "The search follows a limited number of forms and hops, and can miss a lower path. Of 3 candidate hops, 1 was followed to a saddle.", "The remaining notes are on the crystal's structure and ground state.", "At its size, the gap in r²SCAN is typically 20 to 40% too narrow, by our tests, and can be under half the real one."]}, "run_times": {"this_property": ["HSE06 single point, 6 runs: from 5 s (8 atoms, 128 k-points) to 68 s (71 atoms, 2×2×2 k-mesh, charged cell) on 16 vCPUs, summing to 4.0 min.", "r²SCAN single point, 5 runs: from 4 s (8 atoms, 128 k-points) to 29 s (71 atoms, 2×2×2 k-mesh, charged cell) on 4 vCPUs (AMD EPYC), summing to 98 s.", "r²SCAN single point (71 atoms, 2×2×2 k-mesh, charged cell): 17 s on 16 vCPUs (Intel Xeon).", "The learned potential PET-MAD, relaxations and nudged elastic bands for a vacancy's hops (71 atoms, at least 1 path, minima and saddles relaxed again with 215 atoms): 87 s on 16 vCPUs (AMD EPYC).", "The learned potential PET-MAD, finite-difference Hessian to precondition DFT's steps, 2 runs (71 atoms): 51 to 53 s each on 4 vCPUs (AMD EPYC).", "Together these used 1.7 vCPU-hours."]}}